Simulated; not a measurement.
{"formula": "Sr3Lu4O9", "space_group": "R32", "property": "Seebeck coefficient against doping and temperature", "of": {"carriers": "electrons"}, "method": {"name": "Boltzmann equation at a constant relaxation time, on HSE06's bands with spin–orbit coupling, as our own script fitted them to its levels and r²SCAN's", "program": "The DFT code and BoltzTraP2 26.3.1", "known_error": "In our only tests with gaps over 1 eV in r²SCAN, on three oxides and TiCoSb, whose gaps reach 2.2 eV, it fell short of all 14 measured coefficients, typically by a third."}, "notes": ["BoltzTraP2 interpolated the bands from 92 k-points that symmetry leaves distinct, and misses further points near the edges by about 2 meV.", "Each mass is that of one parabolic band with as many electrons and the same conductivity or Seebeck coefficient.", "The values without an axis are for grains of all orientations side by side.", "While one sign of carrier conducts, the coefficient depends on how the relaxation time changes with energy, and not on its length. The second set of values has scattering in proportion to the density of states, which in doped crystals missed measurements by more, nearly always falling short, and sometimes had the wrong sign.", "The highest power factor is sought among the dopings of 10¹⁷ to 10²¹ per cm³ that give the coefficient the carriers' own sign, and leave the Fermi level within 0.5 eV of the gap.", "Doping only moves the Fermi level in the static crystal's bands, which is crude at 10²¹ per cm³. Phonon drag and polarons are left out, and whether the crystal can be so doped or so heated isn't calculated.", "The remaining notes are on the crystal's structure and ground state.", "The gap in r²SCAN is typically 20 to 30% too narrow, by our tests."], "caution": "Some of these results are doubtful; see the notes after them.", "values": {"net_doping_per_cm3": [1e+18, 1e+19, 1e+20, 1e+21], "seebeck_coefficient_microvolt_per_K": {"300 K": [-392, -203, -63, null], "600 K": [-483, -288, -116, null], "900 K": [-536, -339, -156, -18]}, "seebeck_coefficient_with_scattering_by_density_of_states_microvolt_per_K": {"300 K": [-340, -158, -36, null], "600 K": [-430, -236, -73, null], "900 K": [-480, -284, -104, 36]}, "seebeck_coefficient_by_axis_microvolt_per_K": {"a": {"300 K": [-392, -203, -64, null], "600 K": [-483, -288, -116, null], "900 K": [-536, -339, -156, -21]}, "c": {"300 K": [-392, -203, -63, null], "600 K": [-483, -288, -116, null], "900 K": [-535, -339, -155, -14]}}, "conductivity_over_relaxation_time_1e18_per_ohm_m_s": {"300 K": [0.06, 0.59, 5.4, null], "600 K": [0.056, 0.56, 5.2, null], "900 K": [0.052, 0.51, 4.7, 21]}, "conductivity_over_relaxation_time_by_axis_1e18_per_ohm_m_s": {"a": {"300 K": [0.057, 0.56, 5.2, null], "600 K": [0.054, 0.53, 4.9, null], "900 K": [0.049, 0.49, 4.5, 21]}, "c": {"300 K": [0.065, 0.65, 5.9, null], "600 K": [0.061, 0.61, 5.6, null], "900 K": [0.056, 0.56, 5.1, 23]}}, "fermi_level_above_the_conduction_band_bottom_eV": {"300 K": [-0.05, 0.02, 0.16, null], "600 K": [-0.16, -0.04, 0.14, null], "900 K": [-0.29, -0.11, 0.11, 0.5]}, "conductivity_mass_in_electron_masses": {"300 K": [0.47, 0.48, 0.52, null], "600 K": [0.5, 0.51, 0.55, null], "900 K": [0.55, 0.55, 0.6, 1.3]}, "seebeck_mass_in_electron_masses": {"300 K": [0.45, 0.46, 0.47, null], "600 K": [0.46, 0.46, 0.47, null], "900 K": [0.46, 0.46, 0.46, 0.2]}, "highest_power_factor_over_relaxation_time_1e10_W_per_m_K2_s": {"300 K": 2.7, "600 K": 7.2, "900 K": 12}, "doping_at_that_power_factor_per_cm3": {"300 K": 3e+19, "600 K": 7e+19, "900 K": 1e+20}, "seebeck_coefficient_at_that_power_factor_microvolt_per_K": {"300 K": -137, "600 K": -141, "900 K": -156}, "gap_of_these_bands_eV": 4.67}, "structure": {"cell": {"a": 5.865, "c": 24.673}, "sites": [["Sr", "3a", 0, 0, 0], ["Sr", "6c", 0, 0, 0.4133], ["Lu", "6c", 0, 0, 0.1558], ["Lu", "6c", 0, 0, 0.2816], ["O", "9d", 0.5832, 0, 0], ["O", "18f", 0.0135, 0.4187, 0.4435]], "relaxed_in": "r²SCAN", "starting_structure": "a calculated one from the Open Quantum Materials Database"}, "ground_state": {"method": "r²SCAN", "program": "dft", "energy_above_hull_meV_per_atom": 68, "magnetic_order": "none"}, "notes_on_the_results": {"notes": ["The bands are r²SCAN's, corrected by a fit to HSE06's own levels at 47 k-points. Near the edges the fit misses a point that is left out of it by about 17 meV, on average.", "The bands have a gap of 4.67 eV, against a gap of 3.34 eV in r²SCAN with spin–orbit coupling.", "Within 0.3 eV of their bottom, the conduction bands have minima at Γ (one valley). Near the valence band's top the fit misses one of HSE06's own levels by 72 meV.", "A null Seebeck coefficient at one doping is where the Fermi level would lie over 0.5 eV beyond the gap, which wasn't calculated.", "The remaining notes are on the crystal's structure and ground state.", "Another structure of this formula, one built by analogy with a form of Ba₃Lu₄O₉, in space group R3, lies 15 meV per atom below the crystal."]}, "run_times": {"this_property": ["r²SCAN+SOC single point with band energies, 6 runs (16 atoms, 49 k-points): from 17 s (bands at 5 k-points) to 44 s (bands at 44 k-points) on 16 vCPUs (AMD EPYC), summing to 2.6 min.", "Gaussian-process model of a hybrid's correction to the bands, 4 runs: 1 to 2 s each on 4 vCPUs (AMD EPYC), summing to 6 s.", "HSE06+SOC single point with band energies, 6 runs (16 atoms, 25 k-points, light settings): from 2.2 min (bands at 6 k-points) to 3.8 min (bands at 9 k-points) on 32 vCPUs (AMD EPYC), summing to 17 min.", "BoltzTraP2, band interpolation and Boltzmann transport (16 atoms, 42 bands, 92 irreducible k-points): 8 s on 4 vCPUs (AMD EPYC).", "BoltzTraP2, band interpolation and search for valleys (16 atoms, 42 bands, 92 irreducible k-points): 2 s on 4 vCPUs (AMD EPYC).", "Together these used 10 vCPU-hours."]}}